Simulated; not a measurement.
{"formula": "Zr3Ni2RhZn3", "space_group": "P-62m", "property": "optical response and colour of a metal", "method": {"name": "r²SCAN", "program": "dft", "known_error": "In our tests on 21 metals, its reflectance near 633 nm missed the measured one by 4 percentage points in the median, but by 19 to 28 in copper, TiN and AuAl₂, and in an earlier test by 38 in VN."}, "notes": ["The spectrum is that of independent particles, without local fields or spin–orbit coupling. The free electrons' damping isn't calculated, but taken as 0.1 eV. The transitions between bands are smeared by 0.1 eV, and their lifetimes, which would smooth peaks and dips, are left out.", "A reflectance is a flat surface's at normal incidence, and the colour is that of its mirror reflection in daylight. They and ε are means over polarisations. The film is free-standing and has that mean ε, and the sunlight is AM1.5G. The sphere is far smaller than the wavelength, and a value for a range is a mean over photon energy. The dip is the lowest clear local minimum from 390 to 750 nm, and its place is only rough.", "The lowest plasmon is taken as the first energy at which ε₁ rises through zero with an ε₂ under 2, or under 5 if that zero is sharp. The strongest peak of energy loss can lie far higher. Over 8 eV ε₁ often grazes zero, so the plasmon can be many eV wide, and another zero could have counted. Its energy hasn't been tested against measurement."], "values": {"unscreened_plasma_energy_of_free_electrons_eV": 3.4, "least_unscreened_plasma_energy_over_polarisations_eV": 3.22, "polarisation_of_plasmon_and_onset": "along c", "lowest_plasmon_eV": 14.69, "interband_onset_eV": null, "reflectance_percent": {"450 nm": 56, "550 nm": 54, "633 nm": 48, "650 nm": 46}, "permittivity_at_633_nm": {"ε1": 12, "ε2": 20}, "dip_in_reflectance": {"wavelength_nm": 720, "reflectance_percent": 40}, "interband_ε2": {"0.5 eV": 115, "0.75 eV": 43, "1 eV": 35, "1.25 eV": 23, "1.5 eV": 14, "2 eV": 21, "3 eV": 17, "5 eV": 7.3}, "colour_CIELAB": {"L*": 78, "a*": -4, "b*": -2, "C*": 5}, "sunlight_absorbed_by_an_opaque_piece_percent": 43, "daylight_through_a_10_nm_film_percent": 18, "width_of_hyperbolic_range_eV": 0.0, "absorption_of_a_small_sphere_in_water_um2_per_um3": {"400 to 700 nm": 12, "700 to 1350 nm": 7.2}, "mean_interband_ε2_from_800_to_2500_nm": 39}, "structure": {"cell": {"a": 7.054, "c": 3.301}, "sites": [["Zr", "3f", 0.3941, 0, 0], ["Ni", "2d", "1/3", "2/3", 0.5], ["Rh", "1a", 0, 0, 0], ["Zn", "3g", 0.7192, 0, 0.5]], "relaxed_in": "r²SCAN", "starting_structure": "a calculated one from the Open Quantum Materials Database"}, "ground_state": {"method": "r²SCAN", "program": "dft", "energy_above_hull_meV_per_atom": 36, "magnetic_order": "none"}, "notes_on_the_results": {"notes": ["The free electrons' plasma energy is 3.40 eV (3.2 across c and 3.7 along c). The plasmon is given for light polarised along c, where the crystal conducts best. That polarisation's ε₁ first rises through zero at 1.62 eV, but with an ε₂ of 10 that is too damped to count as a plasmon. The lowest zero that is sharp, or has little loss, is the plasmon at 14.69 eV.", "Up to 8 eV, the mean ε₂ of the transitions between bands has a local peak of 26 at 2.3 eV. For light polarised along c, the ε₂ of the transitions between bands is already over 1 at 0.3 eV, the lowest energy that is looked at, so no onset is given. A clear window, in which it stays under 1 just above the plasmon, is looked for only where the plasmon lies under 5 eV.", "At 633 nm, depending on the polarisation, it reflects 51% across c and 44% along c, a contrast of 7 points.", "Between 0.5 and 5 eV, a small sphere of it in water absorbs with its most prominent peak at 1.57 eV, where its cross-section for each volume is 13 μm² per μm³ and ε is −2.6 + 11i for the polarisation that absorbs most. By 5 eV that cross-section has risen further, to 66. The sphere's plasmon needs ε₁ near −3.5 and a small ε₂.", "From 2.35 eV to 2.83 eV, ε₁ is negative for one polarisation and positive for another, and that is the widest of several such stretches. But to count as hyperbolic it has to be larger in size than ε₂ in both, and no such range is 0.05 eV wide. Within that stretch it comes nearest at 2.68 eV, where ε is −4.4 + 19i across c and 5.6 + 23i along c."]}, "run_times": {"this_property": ["r²SCAN single point with independent-particle optics (9 atoms, 468 k-points, 139 bands, k·p interpolation between the k-points): 86 s on 4 vCPUs (AMD EPYC)."]}}